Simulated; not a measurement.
{"formula": "Cu3Co(OH)6Cl2", "space_group": "P2_1", "property": "band gap", "method": {"name": "HSE06, without phonons or spin–orbit coupling", "program": "dft", "known_error": "In our tests on 44 magnetic insulators of 3d metals, HSE06 missed the measured gap, mostly an edge of absorption, by 0.7 eV on average, and was usually too wide."}, "notes": ["Excitations within a partly filled d shell can absorb light far below this gap.", "Coordinates of k are in the reciprocal axes of the conventional cell.", "The remaining notes are on the crystal's structure and ground state.", "A non-collinear magnetic order, of which none was calculated, may be lower.", "r²SCAN+U can choose the wrong magnetic order, or give one to a crystal that really has none.", "With a U, an order of the d orbitals can distort a crystal far more than it really does."], "structure": {"cell": {"a": 6.116, "b": 6.871, "c": 9.154, "beta": 100.18}, "sites": [["Cu", "2a", 0.0029, 0, 0.0003], ["Cu", "2a", 0.25, 0.7547, 0.7499], ["Cu", "2a", 0.4957, 0.0038, 0.4995], ["Co", "2a", 0.2499, 0.2516, 0.2504], ["O", "2a", 0.0228, 0.9409, 0.7913], ["O", "2a", 0.0313, 0.5638, 0.7956], ["O", "2a", 0.1622, 0.2508, 0.0163], ["O", "2a", 0.3375, 0.2558, 0.4837], ["O", "2a", 0.4729, 0.5656, 0.7062], ["O", "2a", 0.4732, 0.943, 0.7069], ["H", "2a", 0.0038, 0.0546, 0.7262], ["H", "2a", 0.0111, 0.4519, 0.7287], ["H", "2a", 0.2053, 0.257, 0.53], ["H", "2a", 0.2946, 0.2525, 0.9702], ["H", "2a", 0.493, 0.0559, 0.7728], ["H", "2a", 0.4925, 0.453, 0.7726], ["Cl", "2a", 0.1266, 0.7563, 0.438], ["Cl", "2a", 0.3735, 0.7565, 0.062]], "relaxed_in": "r²SCAN+U (U = 2.3 eV on Co)", "starting_structure": "a calculated one from the Open Quantum Materials Database"}, "values": {"band_gap_eV": 3.53, "gap_type": "direct", "valence_top_at": "zone-boundary point k = (0.5, 0.5, 0)", "conduction_bottom_at": "zone-boundary point k = (0.5, 0.5, 0)", "least_direct_gap_eV": 3.53, "sizes_of_the_largest_moments_within_atomic_spheres_μB": {"Co": 2.65, "Cu": 0.77}}, "ground_state": {"method": "r²SCAN+U", "program": "dft", "energy_above_hull_meV_per_atom": 0, "band_gap_eV": 1.41, "magnetic_order": "antiferromagnetic"}, "notes_on_the_results": {"notes": ["The valence bands are as high at the zone-boundary point k = (0.5, 0, 0), to within 0.01 eV.", "The remaining notes are on the crystal's structure and ground state.", "The crystal's structure is within 0.1 Å of space group R-3m.", "The crystal's relaxation began in space group R-3m with 18 atoms in the primitive cell, and didn't keep that symmetry."]}, "run_times": {"this_property": ["HSE06 single point with band energies (36 atoms, 24 k-points, bands at 5 k-points, spin-polarised): 6.6 min on 16 vCPUs (Intel Xeon)."]}}